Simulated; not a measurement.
{"formula": "Rb3K3PbBr8", "space_group": "R-3m", "property": "spin–orbit splittings at the band edges", "method": {"name": "r²SCAN with spin–orbit coupling", "program": "dft", "known_error": "In our tests on 11 semiconductors with no atom heavier than tellurium, r²SCAN's split-off energies were typically 5% under the measured ones (in Carrier and Wei, arXiv:cond-mat/0403409), while its gaps are usually too narrow, and its spin splittings have had only one test against measurement (Sakano et al., arXiv:1205.3005)."}, "notes": ["The bands, and so the gap, were made self-consistent with spin–orbit coupling, with no atom moved.", "The crystal has an inversion, which with time reversal keeps every level twofold, so no band's spins are split.", "The ground state's gap with the coupling is from another run, whose band edges were sought in another way.", "Coordinates of k are in the reciprocal axes of the conventional cell.", "The remaining notes are on the crystal's structure and ground state.", "Without spin–orbit coupling, the gap in r²SCAN+rVV10 of a halide of Tl or Pb is typically about 10% too narrow.", "With spin–orbit coupling a gap in r²SCAN+rVV10 is usually too narrow, so it needn't be nearer the real one than the gap without."], "structure": {"cell": {"a": 9.331, "c": 23.539}, "sites": [["Rb", "9d", 0.5, 0, 0.5], ["K", "9e", 0.5, 0, 0], ["Pb", "3a", 0, 0, 0], ["Br", "6c", 0, 0, 0.2544], ["Br", "18h", 0.1552, 0.8448, 0.0734]], "relaxed_in": "r²SCAN+rVV10", "starting_structure": "a calculated one from the Alexandria database"}, "values": {"r²SCAN_gap_without_the_coupling_eV": 4.35, "r²SCAN_gap_with_the_coupling_eV": 3.65, "valence_top_at": "near k = (0.13, 0.42, 1.08)", "conduction_bottom_at": "Γ", "valence_spin_splitting_meV": 0, "valence_spin_splitting_coefficient_α_eV_Å": 0, "conduction_spin_splitting_meV": 0, "conduction_spin_splitting_coefficient_α_eV_Å": 0}, "ground_state": {"method": "r²SCAN+rVV10", "program": "dft", "energy_above_hull_meV_per_atom": 18, "magnetic_order": "none"}, "notes_on_the_results": {"notes": ["Without the coupling, the conduction edge at the zone-boundary point k = (0, 0, 1.5) has three levels within 623 meV. With it, the second pair of levels there lies 1.19 eV higher than the first, and the third 1.64 eV higher. The closest fit to one threefold level has a split-off energy of 1.31 eV. That doesn't count as a value, since levels so far apart may be unrelated, and fit by chance.", "Without the coupling, the valence edge isn't a threefold level that lies clear of the other bands, so it gets no split-off energy."]}, "run_times": {"this_property": ["r²SCAN single point, 2 runs (15 atoms): 8 s (16 k-points) and 15 s (4×4×4 k-mesh) on 4 vCPUs (Intel Xeon).", "r²SCAN single point with band energies (15 atoms, 16 k-points, bands at 30 k-points): 22 s on 16 vCPUs (Intel Xeon).", "r²SCAN single point with band energies (15 atoms, 16 k-points, bands at 21 k-points): 23 s on 4 vCPUs (Intel Xeon).", "r²SCAN+SOC single point with band energies (15 atoms, 16 k-points, with a search for the band edges over many further k-points): 20 s on 16 vCPUs (Intel Xeon).", "Together these used 14 vCPU-minutes."]}}